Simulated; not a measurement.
{"formula": "Sr2NbO3N", "space_group": "Cmcm", "property": "surface energy and band edges", "of": {"face": "(0 0 1)", "termination": "half a plane of ON, with Sr2NbO2 at 1.43 Å beneath it as cut"}, "method": {"name": "r²SCAN on a slab, with HSE06 for the band edges that are marked so", "program": "dft", "known_error": "In our tests on ten faces, ionisation energies were on average 0.4 eV off in HSE06 and 0.8 in r²SCAN, and up to 1.1 and 1.7 too low (MgO), and seven faces' affinities 0.3 and 0.4 eV off on average, and up to 0.9 and 1.2; the surface energy is untested."}, "notes": ["The band edges are the crystal's own, and leave out the face's states in the gap.", "The cut leaves half of one plane on each side, and a face that ends in a whole plane can have very different values.", "The cut breaks 16.6 Sr–O (2.65 to 2.87 Å), 5.5 Sr–N (2.79 Å), 2.8 Nb–N (1.96 Å) and 2.8 Nb–O (2.12 Å) bonds per nm², for the two new faces together.", "The slab is bare and stoichiometric. A learned potential (PET-OMat) chose its cut and starting positions, from which r²SCAN relaxed it, with its middle held. A reconstruction may have been missed."], "caution": "Some of these results are doubtful; see the notes after them.", "structure": {"cell": {"a": 12.493, "b": 5.794, "c": 5.724}, "sites": [["Sr", "8g", 0.144, 0.2265, 0.25], ["Nb", "4c", 0, 0.7305, 0.25], ["O", "4a", 0, 0, 0], ["O", "8g", 0.1609, 0.7747, 0.25], ["N", "4b", 0, 0.5, 0]], "relaxed_in": "r²SCAN", "starting_structure": "a calculated one from the Open Quantum Materials Database", "slab": {"atoms": 84, "thickness_A": 17.2, "surface_cell": {"a": 5.79, "b": 12.49, "gamma": 90.0}}}, "values": {"surface_energy_J_per_m2": 1.14, "ionisation_energy_eV": 4.93, "electron_affinity_eV": 3.96, "ionisation_energy_hse06_eV": 5.34, "electron_affinity_hse06_eV": 3.83, "gap_at_face_eV": 0.84, "filled_surface_states_above_valence_top_eV": 0.13, "tensile_surface_stress_averaged_over_directions_N_per_m": 0.3, "outer_atoms_move_out_from_slab_middle_A": {"N": -0.25, "O": -0.38}}, "ground_state": {"method": "r²SCAN", "program": "dft", "energy_above_hull_meV_per_atom": 0, "magnetic_order": "none"}, "notes_on_the_results": {"notes": ["The surface stress isn't converged with thickness: a thinner slab gives 0.0 N/m.", "The remaining notes are on the crystal's structure and ground state.", "At its size, the gap in r²SCAN is typically 20 to 40% too narrow, by our tests, and can be under half the real one."]}, "run_times": {"this_property": ["The learned potential PET-OMat, first guess at the structure, which DFT may not use (14 atoms): 9 s on 4 vCPUs (AMD EPYC).", "The learned potential PET-OMat, screening and relaxations of candidate slabs, 3 runs (at most 128 atoms): from 75 s (1 face) to 7.3 min (13 faces) on 16 vCPUs (AMD EPYC), summing to 10 min.", "r²SCAN relaxation in a fixed cell, 6 runs (cell with vacuum): from 16 s (28 atoms, 16 k-points, 5 steps) to 84 s (84 atoms, 8 k-points, 10 steps) on 16 vCPUs (AMD EPYC), summing to 4.2 min.", "r²SCAN single point, 5 runs: from 17 s (14 atoms, 150 k-points) to 25 s (28 atoms, 9 k-points, cell with vacuum) on 4 vCPUs (AMD EPYC), summing to 1.7 min.", "r²SCAN single point, 7 runs: from 12 s (28 atoms, 90 k-points) to 51 s (84 atoms, 15 k-points, cell with vacuum) on 16 vCPUs (AMD EPYC), summing to 2.9 min.", "r²SCAN single point with band energies, 3 runs (cell with vacuum): from 34 s (42 atoms, 25 k-points, bands at 28 k-points) to 79 s (84 atoms, 15 k-points, bands at 18 k-points) on 16 vCPUs (AMD EPYC), summing to 3.0 min.", "r²SCAN single point with band energies (14 atoms, 90 k-points, bands at 1 k-point): 11 s on 4 vCPUs (AMD EPYC).", "HSE06 single point with band energies (14 atoms, 90 k-points, bands at 1 k-point): 29 s on 16 vCPUs (AMD EPYC).", "HSE06 single point, 3 runs (cell with vacuum): from 21 s (28 atoms, 9 k-points) to 1.7 min (56 atoms, 6 k-points) on 16 vCPUs (AMD EPYC), summing to 2.7 min.", "Together these used 6.4 vCPU-hours.", "These runs were for 3 cuts of its faces together."]}}